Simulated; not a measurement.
{"formula": "Li2MnCl6", "space_group": "P2_1/c", "property": "band gap", "method": {"name": "HSE06, without phonons or spin–orbit coupling", "program": "dft", "known_error": "In our tests on 44 magnetic insulators of 3d metals, HSE06 missed the measured gap, mostly an edge of absorption, by 0.7 eV on average, and was usually too wide."}, "notes": ["The least direct gap is taken within one spin.", "HSE06's band edges were sought on its k-mesh, at points where the ground state's bands lie at or near their edges, and where its own levels pointed to a narrower gap. So a place that symmetry doesn't fix is usually taken from those bands, and is only rough.", "Coordinates of k are in the reciprocal axes of the conventional cell.", "The remaining notes are on the crystal's structure and ground state.", "r²SCAN+U can choose the wrong magnetic order, or give one to a crystal that really has none."], "values": {"band_gap_eV": 2.14, "gap_type": "indirect, but nearly direct", "valence_top_at": "near k = (0.29, 0, 0)", "conduction_bottom_at": "Γ", "least_direct_gap_eV": 2.16, "least_direct_gap_at": "Γ", "sizes_of_the_largest_moments_within_atomic_spheres_μB": {"Mn": 3.19}}, "structure": {"cell": {"a": 6.109, "b": 6.634, "c": 11.266, "beta": 121.28}, "sites": [["Li", "4e", 0.3452, 0.134, 0.839], ["Mn", "2a", 0, 0, 0], ["Cl", "4e", 0.0979, 0.2093, 0.4296], ["Cl", "4e", 0.2444, 0.6791, 0.4364], ["Cl", "4e", 0.3567, 0.0431, 0.2198]], "relaxed_in": "r²SCAN+U (U = 1.7 eV on Mn)", "starting_structure": "a calculated one from the Alexandria database"}, "ground_state": {"method": "r²SCAN+U", "program": "dft", "energy_above_hull_meV_per_atom": 37, "band_gap_eV": 1.22, "magnetic_order": "ferromagnetic"}, "notes_on_the_results": {"notes": ["Both edges belong to the majority spin.", "The remaining notes are on the crystal's structure and ground state.", "Another structure of this formula, one built by analogy with a form of Ag₂ReCl₆, in space group R-3, lies 36 meV per atom below the crystal."]}, "run_times": {"this_property": ["HSE06 single point with band energies (18 atoms, 24 k-points, bands at 8 k-points, spin-polarised): 51 s on 16 vCPUs (Intel Xeon)."]}}